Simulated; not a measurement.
{"formula": "Cs2Sr2BiAs", "space_group": "P4mm", "property": "refractive index and optical absorption", "method": {"name": "r²SCAN+rVV10 by independent particles, moved to HSE06's gap, without excitons, local fields, phonons or spin–orbit coupling", "program": "dft", "known_error": "In our tests on 54 crystals with direct gaps over 1.2 eV, it missed the refractive index measured below the gap by 3% on average, while Abbe numbers were about a quarter too high, and absorption near the edge was often only half the measured."}, "notes": ["If p, d or f levels of Bi form a band edge, spin–orbit coupling mixes them, which can brighten a weak or forbidden transition, though not one that parity forbids, and can shrink the spread between polarisations.", "The onsets share the error of HSE06's gap. In our tests on 56 compounds of Tl, Pb or Bi, HSE06 without spin–orbit coupling missed the measured gap by 0.5 eV on average, and was usually too wide.", "The remaining notes are on the crystal's structure and ground state.", "Without spin–orbit coupling, the gap in r²SCAN+rVV10 of a compound of Pb, Bi or Po can be far wider than the real one, as it is in PbTe and Bi₂Te₃.", "With spin–orbit coupling a gap in r²SCAN+rVV10 is usually too narrow, so it needn't be nearer the real one than the gap without."], "caution": "Some of these results are doubtful; see the notes after them.", "values": {"refractive_index_at_long_wavelengths": 2.51, "electronic_permittivity": 6.29, "refractive_index_at_589_nm": 3.18, "refractive_index_at_589_nm_by_polarisation": {"across c": 3.13, "along c": 3.27}, "birefringence_at_long_wavelengths": 0.027, "birefringence_at_589_nm": 0.139, "abbe_number": null, "onset_of_direct_absorption_at_1_per_μm_eV": 2.0, "onset_above_band_gap_eV": 0.47, "onset_of_direct_absorption_at_10_per_μm_eV": 2.32, "direct_absorption_at_589_nm_per_μm": 3.6, "efficiency_of_an_ideal_solar_cell_0.5_μm_thick_by_direct_absorption_percent": 21.1}, "structure": {"cell": {"a": 5.572, "c": 8.637}, "sites": [["Cs", "1a", 0, 0, 0], ["Cs", "1b", 0.5, 0.5, 0.2515], ["Sr", "2c", 0.5, 0, 0.6469], ["Bi", "1a", 0, 0, 0.4314], ["As", "1b", 0.5, 0.5, 0.8159]], "relaxed_in": "r²SCAN+rVV10", "starting_structure": "a calculated one from the Open Quantum Materials Database"}, "ground_state": {"method": "r²SCAN+rVV10", "program": "dft", "energy_above_hull_meV_per_atom": 19, "magnetic_order": "none"}, "notes_on_the_results": {"notes": ["Every transition is moved up by 0.18 eV, which makes the least direct gap 1.54 eV, as in HSE06. That is also its band gap, to within 0.02 eV.", "The transition across r²SCAN+rVV10's least direct gap, at Γ, is weak: its Kane energy 2|p|²/m is 0.64 eV, as a mean over polarisations (0.97 across c and 0.00 along c). That is summed over the 2 transitions within about 0.03 eV of the lowest. The first transition at that point whose mean Kane energy is 1 eV or more lies 0.47 eV higher.", "Direct absorption that is under 1 per μm, but can still matter in a thick piece, begins at the least direct gap of 1.54 eV.", "Some polarisation reaches 1 per μm at 1.97 eV, and at 2.12 eV all of them do, a spread of 0.15 eV. By axis, it is first reached at 1.97 eV across c and 2.12 eV along c.", "Up to 9 eV, the mean ε₂, smoothed by 0.1 eV, has peaks of 10 at 3.3 eV and 11 at 4.0 eV.", "Light of 589 nm lies above the direct gap, so the index there is the real part of a complex one, which we haven't tested and which can change fast with the wavelength. The mean index rises by 0.3906 from 656 to 486 nm, for an Abbe number of 5.6, which doesn't count, since the crystal absorbs at or near those wavelengths.", "Sunlight (AM1.5G) offers 27.9 mA/cm² above the band gap of 1.53 eV, of which a film 500 nm thick on a mirror, with no reflection at its front, absorbs 18.7. With only the radiative loss of a perfect absorber with that gap, a film's efficiency would be 21.1%.", "Spin–orbit coupling, which is left out, narrows the least direct gap by 0.41 eV, and may move the onsets by as much. The absorption at 589 nm could then be much stronger. A solar cell's efficiency could be far from this one."]}, "run_times": {"this_property": ["HSE06 single point (6 atoms, 64 k-points): 9 s on 16 vCPUs (AMD EPYC).", "r²SCAN+rVV10 single point with independent-particle optics (6 atoms, 64 k-points, 89 bands, k·p interpolation between the k-points): 27 s on 4 vCPUs (AMD EPYC).", "r²SCAN+rVV10 single point with independent-particle optics (6 atoms, 64 k-points, 1 k-point for the optics, 22 empty bands): 15 s on 4 vCPUs (AMD EPYC).", "Together these used 5.2 vCPU-minutes."]}}